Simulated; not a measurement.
{"formula": "NbPt6In", "space_group": "P4/mmm", "property": "orbital make-up of the electronic states", "method": {"name": "r²SCAN, with Löwdin's projections of the states", "program": "our DFT code", "known_error": "In our tests on 61 crystals, our DFT code and VASP agreed within 0.05 eV on a centre and 1 point on a share nine times in ten, but another choice of orbitals often changes a share by 10 to 60% of itself, and typically moves a centre by 0.1 eV, or by 0.3 for an early metal's d and 0.7 for a metal's p."}, "notes": ["Our DFT code projects the states on free atoms' orbitals, made orthogonal by Löwdin's method, and our own script averages over energy, so counts and shares are approximate.", "A shell's centre is the mean energy of the middle 80% of its filled states, over all its element's atoms, and its marks are the means around their 10% and 90% points. Its count includes its share of the bonds, so a formally empty shell has one too.", "Energies are from the Fermi level, and states are counted down to −12 eV, or −17 for Nb 4d, In 5s and In 5p. A shell may have gaps between its marks, so its centre is a mean and needn't be a level. Weight in a distant band can pull a mark far out, and the centre too.", "Densities of states are of both spins, and are converged to about 5%, except beside narrow peaks and in dips. Those at the Fermi level are averaged over about 0.1 eV, so beside a steep edge they take in its tail.", "The rest of the states lies in shells that aren't named, such as most elements' outer s, or in no orbital, as between the atoms. Most metals' empty p shells aren't projected on, so their neighbours' counts and shares take in part of that weight.", "These states are calculated without spin–orbit coupling, which would split In 5p and Pt 5d."], "structure": {"cell": {"a": 3.996, "c": 7.98}, "sites": [["Nb", "1a", 0, 0, 0], ["Pt", "1c", 0.5, 0.5, 0], ["Pt", "1d", 0.5, 0.5, 0.5], ["Pt", "4i", 0, 0.5, 0.239], ["In", "1b", 0, 0, 0.5]], "relaxed_in": "r²SCAN", "starting_structure": "a calculated one from the Alexandria database"}, "values": {"filled_shells": {"Nb 4d": {"electrons_per_atom": 4.0, "centre_eV": -4.23, "lower_mark_eV": -6.8, "upper_mark_eV": -1.5}, "Pt 5d": {"electrons_per_atom": 9.0, "centre_eV": -3.8, "lower_mark_eV": -6.3, "upper_mark_eV": -1.4}, "In 5s": {"electrons_per_atom": 1.2, "centre_eV": -6.77, "lower_mark_eV": -9.6, "upper_mark_eV": -1.6}, "In 5p": {"electrons_per_atom": 2.1, "centre_eV": -4.98, "lower_mark_eV": -8.0, "upper_mark_eV": -1.7}}, "states_at_the_fermi_level_per_eV_per_atom": 0.15, "mean_states_per_eV_per_atom_in_ranges_from_the_fermi_level": {"−1.5 to 0 eV": 0.57, "−0.3 to 0 eV": 0.26, "0 to 0.3 eV": 0.19, "0 to 1.5 eV": 0.78}, "shares_at_the_fermi_level_percent": {"Pt 5d": 79, "In 5p": 8, "Nb 4d": 7, "In 5s": 1, "the rest": 5}, "states_at_the_fermi_level_per_eV_per_atom_of_its_element": {"Nb 4d": 0.084, "Pt 5d": 0.16, "In 5s": 0.008, "In 5p": 0.1}}, "ground_state": {"method": "r²SCAN", "program": "our DFT code", "energy_above_hull_meV_per_atom": 0, "magnetic_order": "none"}, "notes_on_the_results": {"notes": ["Within 1.5 eV of the Fermi level the density of states, per eV and atom and averaged over about 0.1 eV, is highest (1.24) at +1.20 eV. It stays above half of that from +0.38 to +1.48 eV. Within 1.5 eV of the Fermi level it is lowest (0.12) at +0.05 eV."]}, "run_times": {"this_property": ["Our DFT code, r²SCAN single point with density of states (8 atoms, 405 k-points, 2,601-point k-mesh for the density of states): 13 s on 16 vCPUs (AMD EPYC)."]}}